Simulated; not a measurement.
{"property": "formation energy and charge levels of a defect in a 2D semiconductor or insulator", "host": "monolayer MoSe₂ (2H)", "formula": "MoSe2", "defect": "Sb on a site of Mo beside O on a site of Se", "symbol": "Sb_Mo–O_Se", "series": ["Atoms on a site of Mo, beside O on a site of Se, in monolayer MoSe₂, with what is put in changing", "Monolayers with Sb on the site of a cation beside O on the site of an anion, with the host changing"], "method": "Plane-wave PAW DFT in our DFT code, on a free-standing monolayer that repeats only in its plane, with no symmetry and no vibrations. r²SCAN+rVV10 made 67 rough relaxations in a cell of 48 sites at one k-point, from different sites, remade bonds, random moves and net spins, and from the lowest neutral shapes among 120 relaxations in a learned potential. The search had no starts from the learned potential PET-MAD. In 3,051 other cases its starts gave a neutral form over 0.1 eV (4% of a typical gap) below the other first starts' in 1.0%, and such a form of another defect in 2.4%. That test covered only neutral states. r²SCAN+rVV10 relaxed the lowest few at each charge in the main cell of 108 sites at Γ, and HSE06, which has no dispersion here, relaxed the lowest few of those, and each charge's shape at the next. r²SCAN+rVV10 also tried HSE06's lowest. rev-vdW-DF2 relaxed only r²SCAN+rVV10's lowest, or failing that HSE06's. Each of these three functionals has its own lattice, which is held. Forces were brought under 0.025 eV/Å. The charges from −2 to +2 were tried. The screened hybrid is a single point on HSE06's structure. It is r²SCAN with a share of exact exchange that follows the sheet's calculated screening, from 6% at short range to 100% at long range. Spin–orbit coupling is only in the values that name it, which are single points with any moment along the normal. Each listed charge's lowest state in the main cell was tested by our DFT code's search for lower electronic states. A charged cell is corrected to a lone defect by our own form of the dielectric-slab correction (after Komsa and others, Phys. Rev. X 4, 031044), with r²SCAN+rVV10's static polarisabilities and the far atoms' potentials.", "lab_check_and_known_error": "This kind missed its lab check for levels, sites and ionisation energies, and passed it for the type of doping. The levels were measured by tunnelling in Mo and W dichalcogenides on substrates, while these sheets are free, and are themselves uncertain by 0.1 to 0.35 eV. With spin–orbit shifts added, HSE06's one-electron levels missed 21 measured depths by 0.30 eV on average (14% of the gap, against a mark of 10%), mostly by being shallower, and ordered 87% of clearly different pairs rightly. Its charge transition levels missed 12 by 0.29 eV (15%), the screened hybrid's by 0.27 (14%), and both ordered only 55% rightly. HSE06 had the measured type of doping in 24 of 26 cases, and the site, shape or spin in 10 of 14, some of them measured on thicker crystals, and two hosts' ionisation energies missed by 3% on average. Before doubtful measurements were set aside those were 25 of 29, 10 of 15 and, for three hosts, 6%. No formation energy was checked against a measurement. In r²SCAN+rVV10, and mostly in Mo and W dichalcogenides, a cell about twice as large moved formation energies and levels by 0.02 eV on average (under 1% of the mean energy or gap), though a shallow carrier's can move by 0.2. In that functional VASP repeated 49 formation energies to 0.02 eV on average (0.7% of their mean size), and 99 levels to under 0.01 eV (0.3% of the gap). In 59 cases from across this kind, a search with three times the starts found an HSE06 state that was over 0.1 eV lower (4% of a typical gap) at 10 of 195 charges, by up to 0.85 eV, though at none in a Mo or W dichalcogenide.", "definitions": "A defect counts as named while its guests stay near their sites and no other atom leaves its own by most of a bond. Other defects of the same atoms, such as swaps, weren't searched in full. Charge transition levels are thermodynamic, between the lowest shapes and spins found at each charge, and include the weakly screened energy of charging a sheet in vacuum. Of the band gaps, only the screened hybrid's and G₀W₀'s have that energy too, so a level just beyond another method's edge (a negative depth) can be inside a free sheet's gap. The screened hybrid's depths can be a few tenths of an eV too large, as its gap is mostly wider than G₀W₀'s and lacks spin–orbit coupling. A substrate or a dielectric would narrow the gap, and make donors and acceptors shallower. A carrier spreads over the cell if its mean weight on the outer half of the atoms is over 60% of that on all. A charge that is only such a carrier isn't counted, and a method that doesn't hold a charge has no value for its levels. A defect that is positive at mid-gap acts as a donor, and one that is negative as an acceptor, while a neutral one may still be a deep trap. There two charges are given where a level lies within 0.1 eV, and a neutral defect's spread carrier counts as given up. The screening length is 2π times the in-plane polarisability. One-electron levels are Kohn–Sham eigenvalues above that method's valence band, aligned by the far atoms with no charge correction. They're among the ten bands on either side of the last filled one, less those that spread over the cell. Without spin or spin–orbit coupling each holds two electrons. HSE06's solid reservoirs have r²SCAN+rVV10's cells, which are scaled to its own minimum unless they hold layers, chains or molecules. In a limit that is rich in one of the host's elements, the monolayer sets the other's, and no further compound is considered. A method in which the monolayer is unstable against its elements has no such limits. Heights count from the bent sheet, and nearest atoms are in Å from the defect's middle, with z along the normal. Moments are Hirshfeld's. A small v is a vacancy.", "notes": ["Sb_Mo–O_Se(+1) has another spin within 0.05 eV in HSE06, so its spin is undecided.", "Sb_Mo–O_Se(-2) has opposed moments in HSE06, which favours them, so it may be a broken-symmetry stand-in for the true spin state. Its largest moment is 0.4 μB there, and 0.1 in r²SCAN+rVV10.", "In HSE06 the level to the charge +2 lies well inside the valence band, and isn't listed."], "host_values": {"lattice_constants_Å": {"HSE06": [3.281], "r²SCAN+rVV10": [3.304], "rev-vdW-DF2": [3.304]}, "bonds_in_HSE06_Å": {"Mo–Se": [2.51]}, "band_gap_eV": {"HSE06": 1.98, "screened hybrid": 2.44, "r²SCAN+rVV10": 1.57, "rev-vdW-DF2": 1.49, "r²SCAN+rVV10 with spin–orbit coupling": 1.46, "G₀W₀ from r²SCAN, on HSE06's structure": 2.18}, "valence_band_from_the_vacuum_eV": {"HSE06": -5.72, "screened hybrid": -5.99, "r²SCAN+rVV10": -5.58, "rev-vdW-DF2": -5.53, "r²SCAN+rVV10 with spin–orbit coupling": -5.48}, "static_screening_length_in_r²SCAN+rVV10_Å": 49.5, "carriers_trapped_by_the_perfect_sheet": {"about": "In the same cells and methods, the sheet with no defect was searched for a pair of holes or of electrons that traps itself, from joined atoms and broken bonds, and in HSE06 for a single carrier, from a few distortions. A positive depth means that they are lower trapped than in the band, and a negative one that the state is metastable. No barrier to trapping was calculated, and none of this was checked against a measurement.", "states": [{"carriers": "an electron", "structure_in_HSE06": "No bond is made or broken. The largest moment is 0.53 μB, on Mo.", "transition": "(0/-1)", "below_the_conduction_band_eV": {"HSE06": -0.29, "screened hybrid": -0.07}}]}, "formation_energy_eV_per_formula_unit": {"HSE06": -2.31, "r²SCAN+rVV10": -2.05, "rev-vdW-DF2": -1.85}}, "formation_energy_when_neutral_eV": {"from solid Sb (R-3m), O₂ gas, bcc Mo and solid Se (P3_121)": {"HSE06": 3.68, "r²SCAN+rVV10": 2.97, "rev-vdW-DF2": 2.74}, "on the two limits": "They are lower bounds, since a guest's own compounds with the host's elements may form first, which can raise them by several eV.", "Mo-rich, with Sb from solid Sb (R-3m) and O from O₂ gas": {"HSE06": 2.53, "r²SCAN+rVV10": 1.95, "rev-vdW-DF2": 1.82}, "Se-rich, with Sb from solid Sb (R-3m) and O from O₂ gas": {"HSE06": 1.37, "r²SCAN+rVV10": 0.93, "rev-vdW-DF2": 0.89}}, "energy_to_part_it_into_its_two_neutral_defects_eV": {"HSE06": 0.29, "r²SCAN+rVV10": 0.27, "rev-vdW-DF2": 0.26}, "charge_with_the_Fermi_level_at_mid_gap": {"HSE06": "0 or -1", "screened hybrid": "0 or -1", "r²SCAN+rVV10": "0 or -1", "rev-vdW-DF2": "0 or -1"}, "charges_stable_within_the_gap": {"HSE06": [1, 0, -1], "screened hybrid": [1, 0, -1]}, "charge_transition_levels": [{"transition": "(+1/0)", "from_the_vacuum_eV": {"HSE06": -5.55, "screened hybrid": -5.57, "r²SCAN+rVV10": -5.59, "rev-vdW-DF2": -5.61, "r²SCAN+rVV10 with spin–orbit coupling": -5.58}, "above_the_valence_band_eV": {"HSE06": 0.17, "screened hybrid": 0.42, "r²SCAN+rVV10": -0.01, "rev-vdW-DF2": -0.08, "r²SCAN+rVV10 with spin–orbit coupling": -0.1}, "below_the_conduction_band_eV": {"HSE06": 1.81, "screened hybrid": 2.02, "r²SCAN+rVV10": 1.58, "rev-vdW-DF2": 1.57, "r²SCAN+rVV10 with spin–orbit coupling": 1.57}}, {"transition": "(0/-1)", "from_the_vacuum_eV": {"HSE06": -4.73, "screened hybrid": -4.72, "r²SCAN+rVV10": -4.75, "rev-vdW-DF2": -4.81, "r²SCAN+rVV10 with spin–orbit coupling": -4.74}, "above_the_valence_band_eV": {"HSE06": 0.99, "screened hybrid": 1.26, "r²SCAN+rVV10": 0.83, "rev-vdW-DF2": 0.72, "r²SCAN+rVV10 with spin–orbit coupling": 0.74}, "below_the_conduction_band_eV": {"HSE06": 0.98, "screened hybrid": 1.17, "r²SCAN+rVV10": 0.74, "rev-vdW-DF2": 0.77, "r²SCAN+rVV10 with spin–orbit coupling": 0.72}}, {"transition": "(-1/-2)", "from_the_vacuum_eV": {"HSE06": -3.42, "screened hybrid": -3.44, "r²SCAN+rVV10": -3.47, "rev-vdW-DF2": -3.56, "r²SCAN+rVV10 with spin–orbit coupling": -3.47}, "above_the_valence_band_eV": {"HSE06": 2.3, "screened hybrid": 2.54, "r²SCAN+rVV10": 2.11, "rev-vdW-DF2": 1.97, "r²SCAN+rVV10 with spin–orbit coupling": 2.01}, "below_the_conduction_band_eV": {"HSE06": -0.32, "screened hybrid": -0.11, "r²SCAN+rVV10": -0.54, "rev-vdW-DF2": -0.48, "r²SCAN+rVV10 with spin–orbit coupling": -0.55}, "notes_on_the_results": {"caution": ["In HSE06 and the screened hybrid the perfect sheet's own level for trapped electrons is deeper than this one or within 0.2 eV of it, so in this step the defect holds them little better, if at all."]}}], "agreement_of_the_methods": "HSE06, r²SCAN+rVV10 and rev-vdW-DF2 agree on the sign of the formation energy from the elements, and span 0.94 eV, or 26% of the largest. HSE06, screened hybrid, r²SCAN+rVV10 and rev-vdW-DF2 agree on its charge at mid-gap, though a level lies close to there. From the vacuum, the 4 functionals' (+1/0) levels span 0.06 eV, or 3% of HSE06's gap. From the vacuum, the 4 functionals' (0/-1) levels span 0.09 eV, or 5% of HSE06's gap. From the vacuum, the 4 functionals' (-1/-2) levels span 0.14 eV, or 7% of HSE06's gap.", "states": [{"charge": 1, "method": "HSE06", "net_spin_μB": 2, "structure": "One Sb lies 0.08 Å along the normal and 0.16 Å sideways from a site of Mo, with 1 O at 2.18 Å, 5 Se at 2.66 (×2), 2.69 (×2) and 2.72 Å and 4 Mo at 3.22 (×2) and 3.41 (×2) Å. One O lies 0.72 Å inwards and 0.21 Å sideways from a site of Se, with 2 Mo at 2.05 Å and 1 Sb at 2.18 Å. The two sites are 2.51 Å apart. The Sb and the O are 2.18 Å apart.", "largest_moments_μB": ["Mo 0.47", "Mo 0.47", "Mo 0.39", "Mo 0.39", "Mo 0.06", "Mo 0.06", "Sb 0.05"], "Bader_charges_e": ["Sb +1.36", "O -1.15"], "one_electron_levels_in_the_gap_eV": {"HSE06": ["1.18: up, empty, 59% on Se, 26% on Mo, 10% on Sb, 5% on O", "1.40: up, empty, 72% on Mo, 27% on Se", "1.76: up, empty, 61% on Mo, 34% on Se", "0.77: down, empty, 61% on Mo, 33% on Se, 5% on Sb", "0.86: down, empty, 62% on Mo, 32% on Se", "1.40: down, empty, 52% on Se, 35% on Mo, 8% on Sb, 6% on O"], "r²SCAN+rVV10 with spin–orbit coupling": ["0.31: empty", "0.38: empty", "0.73: empty", "0.90: empty", "0.99: empty", "1.33: empty"]}, "charge_correction_eV": 0.71, "nearest_atoms": ["Sb 0.00 -0.97 -0.16", "O 0.00 0.97 0.83", "Mo -1.57 1.85 -0.17", "Mo 1.57 1.85 -0.17", "Se 1.72 -2.10 1.56", "Se -1.72 -2.11 1.56", "Se 1.78 -2.20 -1.71", "Se -1.78 -2.20 -1.71", "Se 0.00 1.03 -2.00", "Se 3.17 0.79 1.53", "Se -3.17 0.79 1.53", "Se -1.60 3.61 1.58", "Se 1.60 3.61 1.58", "Mo 1.71 -4.05 -0.02", "Mo -1.71 -4.06 -0.02", "Mo -3.40 -1.15 -0.06", "Mo 3.41 -1.15 -0.06", "Mo 0.00 4.59 -0.09"], "next_states_found": [{"higher_by_eV": {"HSE06": 0.01}, "net_spin_μB": 0, "structure": "One Sb lies 0.08 Å along the normal and 0.16 Å sideways from a site of Mo, with 1 O at 2.18 Å, 5 Se at 2.66 (×2), 2.69 (×2) and 2.72 Å and 4 Mo at 3.22 (×2) and 3.41 (×2) Å. One O lies 0.72 Å inwards and 0.20 Å sideways from a site of Se, with 2 Mo at 2.05 Å and 1 Sb at 2.18 Å. The two sites are 2.52 Å apart. The Sb and the O are 2.17 Å apart. Its moments are opposed (a broken-symmetry state), so this isn't a true gap between multiplets."}, {"higher_by_eV": {"HSE06": 0.2}, "net_spin_μB": 0, "structure": "One Sb lies 0.09 Å along the normal and 0.29 Å sideways from a site of Mo, with 1 O at 2.19 Å, 5 Se at 2.63, 2.66, 2.69, 2.80 and 2.86 Å and 3 Mo at 3.03, 3.18 and 3.27 Å. One O lies 0.71 Å inwards and 0.28 Å sideways from a site of Se, with 2 Mo at 1.98 and 2.10 Å and 1 Sb at 2.19 Å. The two sites are 2.52 Å apart. The Sb and the O are 2.18 Å apart."}]}, {"charge": 0, "method": "HSE06", "net_spin_μB": 1, "structure": "One Sb lies 0.07 Å along the normal and 0.25 Å sideways from a site of Mo, with 1 O at 2.14 Å, 5 Se at 2.65 (×2), 2.68, 2.75 and 2.78 Å and 3 Mo at 3.08, 3.23 and 3.25 Å. One O lies 0.71 Å inwards and 0.21 Å sideways from a site of Se, with 2 Mo at 2.02 and 2.09 Å and 1 Sb at 2.14 Å. The two sites are 2.52 Å apart. The Sb and the O are 2.13 Å apart.", "largest_moments_μB": ["Mo 0.45", "Mo 0.42", "Mo 0.17", "Mo 0.06"], "Bader_charges_e": ["Sb +1.36", "O -1.15"], "one_electron_levels_in_the_gap_eV": {"HSE06": ["0.14 (×2): up, filled, 68% on Mo, 28% on Se", "1.34: up, empty, 57% on Se, 28% on Mo, 9% on Sb, 5% on O", "1.61: up, empty, 69% on Mo, 28% on Se", "0.12: down, filled, 61% on Mo, 32% on Se, 5% on Sb", "0.15: down, filled, 67% on Mo, 29% on Se", "0.97: down, empty, 62% on Mo, 33% on Se", "1.50: down, empty, 51% on Se, 36% on Mo, 7% on Sb, 5% on O"], "r²SCAN+rVV10 with spin–orbit coupling": ["0.00: filled", "0.07: filled", "0.11: filled", "0.51: empty", "0.90: empty", "1.02: empty", "1.20: empty"]}, "nearest_atoms": ["Sb -0.08 -0.94 -0.15", "O 0.08 0.94 0.84", "Mo 1.59 1.83 -0.17", "Mo -1.56 1.75 -0.17", "Se 1.77 -2.12 1.55", "Se -1.69 -2.15 1.58", "Se -1.74 -2.24 -1.73", "Se 1.82 -2.21 -1.68", "Se 0.05 0.99 -2.00", "Se 3.20 0.76 1.53", "Se 1.64 3.59 1.59", "Se -1.57 3.56 1.57", "Se -3.15 0.78 1.55", "Mo -3.32 -1.12 -0.08", "Mo 1.78 -4.07 -0.01", "Mo -1.69 -4.08 -0.02", "Mo 3.46 -1.20 -0.05", "Mo 0.04 4.56 -0.09"]}, {"charge": -1, "method": "HSE06", "net_spin_μB": 0, "structure": "One Sb lies 0.08 Å along the normal and 0.19 Å sideways from a site of Mo, with 1 O at 2.10 Å, 5 Se at 2.67 (×2) and 2.68 (×3) Å and 4 Mo at 3.15, 3.17, 3.39 and 3.42 Å. One O lies 0.71 Å inwards and 0.14 Å sideways from a site of Se, with 2 Mo at 2.08 Å and 1 Sb at 2.10 Å. The two sites are 2.51 Å apart. The Sb and the O are 2.11 Å apart.", "Bader_charges_e": ["Sb +1.45", "O -1.16"], "one_electron_levels_in_the_gap_eV": {"HSE06": ["0.15: filled, 64% on Mo, 29% on Se, 6% on Sb", "0.36 (×2): filled, 66% on Mo, 30% on Se", "1.54: empty, 59% on Se, 27% on Mo, 10% on Sb, 5% on O"], "r²SCAN+rVV10 with spin–orbit coupling": ["0.06 (×2): filled", "0.25 (×2): filled", "0.34 (×2): filled", "1.07 (×2): empty"]}, "charge_correction_eV": 0.71, "nearest_atoms": ["Sb 0.01 -0.93 -0.16", "O -0.01 0.93 0.83", "Mo -1.59 1.81 -0.17", "Mo 1.58 1.81 -0.17", "Se -1.73 -2.07 1.54", "Se 1.73 -2.08 1.55", "Se -0.01 1.00 -2.00", "Se 1.79 -2.17 -1.71", "Se -1.80 -2.17 -1.71", "Se -3.19 0.81 1.54", "Se 3.18 0.81 1.54", "Se -1.61 3.60 1.57", "Se 1.60 3.60 1.57", "Mo -1.74 -4.03 -0.03", "Mo 1.73 -4.03 -0.03", "Mo 3.39 -1.10 -0.07", "Mo -3.40 -1.10 -0.07", "Mo 0.00 4.59 -0.08"], "next_states_found": [{"higher_by_eV": {"HSE06": 0.45}, "net_spin_μB": 2, "structure": "One Sb lies 0.24 Å sideways from a site of Mo, with 1 O at 2.20 Å, 5 Se at 2.68, 2.70, 2.72, 2.80 and 2.83 Å and 3 Mo at 3.10, 3.21 and 3.25 Å. One O lies 0.67 Å inwards and 0.28 Å sideways from a site of Se, with 2 Mo at 2.02 and 2.05 Å and 1 Sb at 2.20 Å. The two sites are 2.52 Å apart. The Sb and the O are 2.20 Å apart."}]}, {"charge": -2, "method": "HSE06", "net_spin_μB": 1, "structure": "One Sb lies 0.22 Å sideways from a site of Mo, with 1 O at 2.18 Å, 5 Se at 2.71 (×2), 2.72, 2.76 and 2.78 Å and 4 Mo at 3.10, 3.22, 3.27 and 3.50 Å. One O lies 0.68 Å inwards and 0.24 Å sideways from a site of Se, with 2 Mo at 2.03 and 2.05 Å and 1 Sb at 2.18 Å. The two sites are 2.52 Å apart. The Sb and the O are 2.18 Å apart.", "largest_moments_μB": ["Mo 0.44", "Mo -0.37", "Mo 0.29", "Mo 0.19", "Mo -0.18", "Se 0.12", "Se 0.12"], "Bader_charges_e": ["Sb +1.31", "O -1.16"], "one_electron_levels_in_the_gap_eV": {"HSE06": ["0.20: up, filled, 64% on Mo, 31% on Se, 5% on Sb", "0.40: up, filled, 62% on Mo, 33% on Se", "0.47: up, filled, 66% on Mo, 29% on Se", "1.08: up, filled, 59% on Se, 27% on Mo, 9% on Sb, 5% on O", "0.32: down, filled, 63% on Mo, 29% on Se, 7% on Sb", "0.49: down, filled, 63% on Mo, 31% on Se", "0.57: down, filled, 59% on Mo, 37% on Se", "1.69: down, empty, 57% on Se, 32% on Mo, 8% on Sb"], "r²SCAN+rVV10 with spin–orbit coupling": ["0.15: filled", "0.25: filled", "0.37: filled", "0.46 (×2): filled", "0.53: filled", "0.99: filled", "1.24: empty"]}, "charge_correction_eV": 2.91, "nearest_atoms": ["Sb 0.06 -0.97 -0.11", "O -0.06 0.97 0.88", "Mo -1.61 1.79 -0.16", "Mo 1.52 1.76 -0.16", "Se -1.79 -2.14 1.60", "Se 1.73 -2.18 1.66", "Se -1.84 -2.20 -1.70", "Se 1.77 -2.25 -1.77", "Se -0.05 0.96 -2.02", "Se 1.55 3.56 1.58", "Se -1.65 3.57 1.58", "Se -3.21 0.75 1.54", "Se 3.12 0.76 1.55", "Mo 3.32 -1.16 -0.06", "Mo -1.77 -4.07 -0.01", "Mo 1.67 -4.08 -0.02", "Mo -3.45 -1.19 -0.05", "Mo -0.05 4.56 -0.08"]}], "run_times": ["r²SCAN+rVV10 single point in our DFT code (48 atoms): 16 s on 4 vCPUs (AMD EPYC).", "r²SCAN+rVV10 rough relaxations of the search, up to eight in turn, in our DFT code, 16 runs (48 atoms): 45 to 3,024 s each on 4 vCPUs (AMD EPYC 9755).", "relaxations with a learned potential, and not DFT (48 atoms): 11 s on one shared H100.", "r²SCAN+rVV10 single point in our DFT code, 7 runs (108 atoms): 47 to 348 s each on 16 vCPUs (AMD EPYC, AMD EPYC 9755).", "r²SCAN+rVV10 relaxation in our DFT code, 8 runs (108 atoms): 172 to 713 s each on 16 vCPUs (AMD EPYC 9755).", "HSE06 single point in our DFT code (108 atoms): 20 s on one H200.", "HSE06 relaxation in our DFT code, 11 runs (108 atoms): 19 to 124 s each on one H100.", "HSE06 search for a lower electronic state in our DFT code, 5 runs (108 atoms): 62 to 168 s each on one H100.", "r²SCAN+rVV10 search for a lower electronic state in our DFT code, 6 runs (108 atoms): 774 to 2,838 s each on 16 vCPUs (AMD EPYC 9755, Intel Xeon Platinum 8488C).", "screened hybrid single point in our DFT code (108 atoms): 43 s on one H200.", "screened hybrid single point with a search for a lower electronic state in our DFT code, 5 runs (108 atoms): 73 to 201 s each on one H100.", "rev-vdW-DF2 single point in our DFT code (108 atoms): 37 s on 16 vCPUs (AMD EPYC).", "rev-vdW-DF2 relaxation with a search for a lower electronic state in our DFT code, 5 runs (108 atoms): 251 to 786 s each on 16 vCPUs (AMD EPYC 9755).", "r²SCAN+rVV10 spin–orbit single point in our DFT code (108 atoms): 20 s on one H200.", "r²SCAN+rVV10 spin–orbit single point with a search for a lower electronic state in our DFT code, 5 runs (108 atoms): 24 to 74 s each on one H100."]}